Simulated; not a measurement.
{"formula": "Y6Se2S3", "space_group": "R-3m", "property": "relaxed structure and formation energy", "method": {"name": "r²SCAN", "program": "dft", "known_error": "On compounds other than oxides and halides in our tests, it missed measured formation enthalpies by 0.06 eV per atom and volumes by 1.6% on average. Its competing phases and elements may have used any of our builds. Put on one zero, their energies agreed within 0.13 meV per atom in nine of ten, but about one magnetic run in fifty ended in another state."}, "notes": ["A learned potential took the relaxation's first steps, and DFT finished it. No distortion of lower symmetry was looked for, except any that an order of spins or orbitals brings, so the crystal may be unstable against one.", "The hull is built from a list of measured and predicted phases of these elements, in the same method. Most of those were relaxed by a learned potential and then loosely by DFT, which in a few left the potential's cell as it was.", "In our tests the cohesive energies of 22 transition metals missed by 0.4 eV per atom on average, and a compound carries its elements' errors in proportion.", "The states at the Fermi level are averaged over about 0.1 eV.", "A label such as Y1 counts that element's sites, in the structure's order.", "The formation energy is relative to hcp Y (ferromagnetic in r²SCAN, unlike the real metal; the moments lower that metal by about 40 meV per Y atom), trigonal Se and orthorhombic S₈.", "Our list of phases has no other structure of this formula, so none was compared.", "r²SCAN can give a metal moments that are too large, or that the real one lacks, and can choose the wrong order."], "caution": "Some of these results are doubtful; see the notes after them.", "values": {"formation_energy_eV_per_atom": -1.968, "energy_above_hull_meV_per_atom": 11, "cohesive_energy_eV_per_atom": 5.48, "band_gap_eV": 0.0, "states_at_fermi_level_per_eV_per_atom": 0.51, "unenhanced_sommerfeld_coefficient_mJ_per_K2_per_mol_of_atoms": 1.2, "density_g_per_cm3": 5.05, "volume_Å3_per_atom": 23.56, "magnetic_order": "ferromagnetic", "kind_of_order_is_decided_in_this_method": false, "net_moment_μB_per_formula_unit": 1.05, "dimensions_of_bonding": 3, "is_polar": false, "nearest_neighbours_Å": {"Y–S": 2.75, "Y–Se": 2.87}, "neighbours": {"Y1": "3 S at 2.75 Å and 3 Se at 2.87 Å [YS₃Se₃ octahedron]", "Y2": "3 Se at 2.91 Å and 3 Y at 3.60 Å", "Y3": "6 S (3 at 2.76 and 3 at 2.78 Å) [YS₆ octahedron]", "Se": "6 Y (3 at 2.87 and 3 at 2.91 Å)", "S1": "6 Y at 2.78 Å", "S2": "6 Y (3 at 2.75 and 3 at 2.76 Å)"}, "lowest_mixture_of_other_formulas": [{"formula": "Y4SeS2", "space_group": "R-3m", "share_of_atoms": 0.636, "formation_energy_eV_per_atom": -1.881, "structure_is_from": "Alexandria"}, {"formula": "Y2SeS", "space_group": "R-3m", "share_of_atoms": 0.364, "formation_energy_eV_per_atom": -2.153, "structure_is_from": "Alexandria"}], "energy_above_that_mixture_meV_per_atom": 11}, "structure": {"cell": {"a": 3.916, "c": 58.551}, "sites": [["Y", "6c", 0, 0, 0.0812], ["Y", "6c", 0, 0, 0.1906], ["Y", "6c", 0, 0, 0.3609], ["Se", "6c", 0, 0, 0.4447], ["S", "3a", 0, 0, 0], ["S", "6c", 0, 0, 0.2788]], "relaxed_in": "r²SCAN", "before_relaxation": {"source": "a calculated one from the Alexandria database", "space_group": "R-3m", "cell": {"a": 3.926, "c": 58.715}, "sites": [["Y", "6c", 0, 0, 0.0812], ["Y", "6c", 0, 0, 0.1904], ["Y", "6c", 0, 0, 0.3607], ["Se", "6c", 0, 0, 0.4448], ["S", "3a", 0, 0, 0], ["S", "6c", 0, 0, 0.2789]]}}, "notes_on_the_results": {"notes": ["Through its 3 Se and 3 S, Y1 shares edges with 12 Y, and corners with 6 Y (Y–S/Se–Y 179 to 180°). Through its 3 Se, Y2 shares edges with 3 Y, and corners with 9 Y (Y–Se–Y 84 to 179°). Through its 6 S, Y3 shares edges with 12 Y, and corners with 6 Y (Y–S–Y 180°).", "The relaxed crystal is itself among the listed phases, one from Alexandria.", "The magnetic order is undecided, since the lowest states are too close to rank with confidence."]}, "run_times": {"relaxation_and_ground_state": ["The learned potential PET-MAD, first guess at the structure, which DFT may not use (11 atoms): 19 s on 4 vCPUs (AMD EPYC).", "r²SCAN single point, 11 runs (11 atoms): from 10 s (169 k-points, light settings) to 76 s (169 k-points, spin-polarised, light settings) on 4 vCPUs (AMD EPYC), summing to 5.8 min.", "r²SCAN single point, 14 runs (spin-polarised): from 15 s (11 atoms, 512 k-points, light settings) to 6.3 min (44 atoms, 100 k-points, light settings) on 16 vCPUs, summing to 20 min.", "r²SCAN relaxation (11 atoms, 196 k-points, spin-polarised, 5 steps): 24 s on 16 vCPUs (AMD EPYC).", "r²SCAN single point with band energies (11 atoms, 784 k-points, bands at 118 k-points, spin-polarised): 36 s on 16 vCPUs (AMD EPYC).", "Together these used 6.1 vCPU-hours."]}}